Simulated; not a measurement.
{"formula": "Cr2Os3Ir3", "space_group": "Pm", "property": "relaxed structure and formation energy", "method": {"name": "r²SCAN", "program": "dft", "known_error": "On magnetic metals in our tests, it missed measured formation enthalpies by 0.08 eV per atom and volumes by 2% on average. Its competing phases and elements may have used any of our builds. Put on one zero, their energies agreed within 0.13 meV per atom in nine of ten, but about one magnetic run in fifty ended in another state."}, "notes": ["A learned potential took the relaxation's first steps, and DFT finished it. No distortion of lower symmetry was looked for, except any that an order of spins or orbitals brings, so the crystal may be unstable against one.", "The values with spin–orbit coupling rest on a further run, with no atom moved and the spins started along c. All the others leave it out.", "The hull is built from a list of measured and predicted phases of these elements, in the same method. Most of those were relaxed by a learned potential and then loosely by DFT, which in a few left the potential's cell as it was.", "In our tests the cohesive energies of 22 transition metals missed by 0.4 eV per atom on average, and a compound carries its elements' errors in proportion.", "The states at the Fermi level are averaged over about 0.1 eV.", "A label such as Cr1 counts that element's sites, in the structure's order.", "The formation energy is relative to antiferromagnetic bcc Cr, hcp Os and fcc Ir.", "Our list of phases has no other structure of this formula, so none was compared.", "r²SCAN puts the magnetic metals Cr, Fe and Co too low in energy beside many of their compounds, so one that has been made can seem unstable, most of all where that element is among its competing phases. In our tests, the formation energies of CoSb, Co₂P, Zr₂Co, HfCo₂, FeGe, FeSi and Cr₃Si lay about 0.1 to 0.2 eV per atom above measured ones, but those of Pt's alloys with Cr or Fe (CrPt₃, FePt, FePt₃ and Fe₃Pt) lay about as far below.", "r²SCAN can give a metal moments that are too large, or that the real one lacks, and can choose the wrong order."], "caution": "Some of these results are doubtful; see the notes after them.", "values": {"formation_energy_eV_per_atom": -0.102, "energy_above_hull_meV_per_atom": 54, "cohesive_energy_eV_per_atom": 6.69, "band_gap_eV": 0.0, "states_at_fermi_level_per_eV_per_atom": 0.59, "unenhanced_sommerfeld_coefficient_mJ_per_K2_per_mol_of_atoms": 1.39, "density_g_per_cm3": 19.2, "volume_Å3_per_atom": 13.53, "magnetic_order": "antiferromagnetic", "kind_of_order_is_decided_in_this_method": false, "net_moment_μB_per_formula_unit": 0.0, "formation_energy_with_spin_orbit_eV_per_atom": -0.105, "band_gap_with_spin_orbit_eV": 0.0, "states_at_fermi_level_with_spin_orbit_per_eV_per_atom": 0.59, "dimensions_of_bonding": 3, "is_polar": true, "nearest_neighbours_Å": {"Cr–Ir": 2.62, "Cr–Os": 2.62, "Os–Os": 2.63}, "neighbours": {"Cr1": "6 Os at 2.62 to 2.77 Å and 6 Ir (2 at 2.62, 2 at 2.65 and 2 at 2.71 Å) [anticuboctahedron]", "Cr2": "6 Os at 2.62 to 2.72 Å and 6 Ir at 2.64 to 2.75 Å [anticuboctahedron]", "Os1": "4 Os (1 at 2.63, 2 at 2.64 and 1 at 2.79 Å), 4 Cr (2 at 2.63, 1 at 2.65 and 1 at 2.77 Å) and 4 Ir (1 at 2.67, 2 at 2.69 and 1 at 2.73 Å) [anticuboctahedron]", "Os2 and Os3": "4 Cr at 2.62 to 2.74 Å, 2 Os at 2.63 to 2.79 Å and 6 Ir at 2.64 to 2.77 Å [anticuboctahedron]", "Ir1 and Ir3": "4 Cr at 2.64 to 2.74 Å, 6 Os at 2.66 to 2.76 Å and 2 Ir at 2.67 to 2.72 Å [anticuboctahedron]", "Ir2": "4 Cr (2 at 2.62, 1 at 2.67 and 1 at 2.75 Å), 4 Os (2 at 2.64, 1 at 2.65 and 1 at 2.77 Å) and 4 Ir (3 at 2.67 and 1 at 2.72 Å) [anticuboctahedron]"}, "shortest_distances_of_other_pairs_Å": {"Cr–Cr": 3.74}, "lowest_mixture_of_other_formulas": [{"formula": "CrIr", "space_group": "Pmma", "share_of_atoms": 0.375, "formation_energy_eV_per_atom": -0.249, "structure_is_by_analogy": true}, {"formula": "Os", "share_of_atoms": 0.375}, {"formula": "CrIr3", "space_group": "Pm-3m", "share_of_atoms": 0.25, "formation_energy_eV_per_atom": -0.249, "structure_is_from": "the Materials Project"}], "energy_above_that_mixture_meV_per_atom": 54}, "structure": {"cell": {"a": 5.394, "b": 4.27, "c": 5.415, "beta": 119.81}, "sites": [["Cr", "1a", 0, 0, 0], ["Cr", "1b", 0.3317, 0.5, 0.675], ["Os", "1a", 0.0038, 0, 0.5129], ["Os", "1a", 0.49, 0, 0.9966], ["Os", "1b", 0.8362, 0.5, 0.6768], ["Ir", "1a", 0.4949, 0, 0.5063], ["Ir", "1b", 0.3254, 0.5, 0.1648], ["Ir", "1b", 0.8305, 0.5, 0.1647]], "relaxed_in": "r²SCAN", "before_relaxation": {"source": "a calculated one from the Open Quantum Materials Database", "space_group": "Pm", "cell": {"a": 5.409, "b": 4.28, "c": 5.432, "beta": 119.79}, "sites": [["Cr", "1a", 0, 0, 0], ["Cr", "1b", 0.33, 0.5, 0.6777], ["Os", "1a", 0.0037, 0, 0.5149], ["Os", "1a", 0.4896, 0, 0.9985], ["Os", "1b", 0.8365, 0.5, 0.6787], ["Ir", "1a", 0.4948, 0, 0.5082], ["Ir", "1b", 0.3253, 0.5, 0.1665], ["Ir", "1b", 0.8307, 0.5, 0.1668]]}}, "notes_on_the_results": {"notes": ["The relaxed crystal is itself among the listed phases, one from OQMD.", "The magnetic order is undecided, since the lowest states are too close to rank with confidence."]}, "run_times": {"relaxation_and_ground_state": ["The learned potential PET-OMat, first guess at the structure, which DFT may not use (8 atoms): 8 s on 4 vCPUs (AMD EPYC).", "r²SCAN single point (8 atoms, 90 k-points, spin-polarised): 35 s on 4 vCPUs (AMD EPYC).", "r²SCAN single point, 5 runs (spin-polarised, light settings): from 22 s (8 atoms, 360 k-points) to 5.2 min (16 atoms, 210 k-points) on 16 vCPUs, summing to 7.6 min.", "r²SCAN relaxation, 9 runs: from 10 s (8 atoms, 392 k-points, 6 steps) to 75 s (16 atoms, 450 k-points, spin-polarised, 4 steps) on 16 vCPUs, summing to 6.7 min.", "r²SCAN single point (8 atoms, 420 k-points, light settings): 11 s on 4 vCPUs (AMD EPYC).", "r²SCAN single point, 25 runs (spin-polarised): from 8 s (8 atoms, 420 k-points, light settings) to 99 s (16 atoms, 450 k-points) on 16 vCPUs, summing to 16 min.", "r²SCAN single point with band energies, 2 runs (16 atoms, 450 k-points, bands at 242 k-points, spin-polarised): 77 s to 8.3 min each on 16 vCPUs.", "r²SCAN single point with density of states (16 atoms, 108 k-points, 864-point k-mesh for the density of states, spin-polarised): 60 s on 16 vCPUs (AMD EPYC).", "r²SCAN+SOC single point with density of states (16 atoms, 108 k-points, 864-point k-mesh for the density of states): 5.5 min on 16 vCPUs (Intel Xeon).", "Together these used 12 vCPU-hours."]}}